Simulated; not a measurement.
{"formula": "Sr6PuO8", "space_group": "Fm-3m", "property": "Bader charges", "method": {"name": "r²SCAN+U (U = 1 eV on Pu), with Bader's analysis of the density", "program": "our DFT code", "known_error": "In our tests on over 100 crystals, our DFT code's and VASP's mean charges of an element differed by 0.01 e in the median, and by about 0.3 e at most, in perchlorates, where our DFT code's match a calculation with all the electrons."}, "notes": ["Sites are numbered by element in the order of the structure's list, and are given only where an element's atoms differ by 0.05 e or more.", "A Bader charge is not an oxidation state: in a salt it's usually smaller, and in an alloy it also counts how the atoms share the space.", "Our own script averages the atoms' charges, and gives any maximum of the density on a bond between two like atoms of a non-metal or metalloid to those atoms.", "The values leave out spin–orbit coupling.", "The remaining notes are on the crystal's structure and ground state.", "With spin–orbit coupling a gap in r²SCAN+U is usually too narrow, so it needn't be nearer the real one than the gap without.", "r²SCAN+U can choose the wrong magnetic order, or give one to a crystal that really has none."], "caution": "The crystal's structure or ground state is in some doubt; see the notes after the results.", "values": {"mean_charges_e": {"Sr": 1.56, "Pu": 2.29, "O": -1.45}, "charges_of_unlike_sites_e": {"O1": -1.53, "O2": -1.43}, "mean_basin_volumes_Å3": {"Sr": 17.6, "Pu": 16.0, "O": 18.2}}, "structure": {"cell": {"a": 10.266}, "sites": [["Sr", "24d", 0, 0.25, 0.25], ["Pu", "4a", 0, 0, 0], ["O", "8c", 0.25, 0.25, 0.25], ["O", "24e", 0.2189, 0, 0]], "relaxed_in": "r²SCAN+U (U = 1 eV on Pu)", "starting_structure": "a calculated one from the Alexandria database"}, "ground_state": {"method": "r²SCAN+U", "program": "our DFT code", "energy_above_hull_meV_per_atom": 37, "magnetic_order": "ferromagnetic", "kind_of_order_is_decided_in_this_method": false}, "notes_on_the_results": {"notes": ["The remaining notes are on the crystal's structure and ground state.", "The ground state's moments on plutonium are the spins alone, without the orbital moments that spin–orbit coupling brings. The real moments on plutonium, and their order, may be quite different, or they may vanish.", "The magnetic order is undecided, since the lowest states are too close to rank with confidence. The spins lie 7.3 Å or more apart and hardly couple, so they would be paramagnetic at all but the lowest temperatures.", "The gap depends on the order: in r²SCAN+U and on the same k-points, another state, with opposed spins and no net moment, has a gap that is 0.07 eV wider."]}, "run_times": {"this_property": ["Our DFT code, r²SCAN+U single point with Bader charges (15 atoms, 6×6×6 k-mesh, spin-polarised): 34 s on 16 vCPUs (Intel Xeon)."]}}